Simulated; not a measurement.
{"series": "Capture at the (+2/+1) level of Zn on a cation's site, in several hosts", "what_changes": "the host", "about": "These values are gathered from the members' own records, and the series may have further members that aren't given here. A pair of members is compared in the methods that have both. The methods disagree on it if two put it in opposite orders, each by more than any stated margin, and it's otherwise too close to tell if one is within that margin. Signs are counted likewise. A percentage is null where the mean size is within the margin. Agreement between methods doesn't show that they're right.", "quantities": [{"quantity": "the level above the valence band, in eV", "methods_and_checks": ["DFT, in supercells of 120 to 224 sites, with the screened hybrid HSE06, r²SCAN with 1/ε∞ of exact exchange (DD-r²SCAN), the middle-range hybrid HISS and plain r²SCAN. Each has its own band edges and its own curves, along the line between the two charges' minima. A small v is a vacancy. HSE06's levels passed their lab check, missing 55 measured ones, mostly in Si, Ge and GaN, by 0.13 eV on average (10% of the gap), while HISS's and r²SCAN's failed it. HSE06's differences within a host missed by 0.14 eV, nearly their own mean size, its only three in oxides were about 0.4 eV too shallow, and no gate oxide or silicon nitride was checked."], "members": [{"member": "Zn_Ti in anatase TiO₂", "note": "Its own record has further notes. It's outside the gap in r²SCAN. The search for starts, in HSE06 or r²SCAN, met a state well under its own lowest Zn_Ti(+2), at this charge or another, in which the host had rearranged further or another defect had formed. That state wasn't taken as a start. The search for starts, in HSE06 or r²SCAN, met a state well under its own lowest Zn_Ti(+1), at this charge or another, in which the host had rearranged further or another defect had formed. That state wasn't taken as a start.", "HSE06": 0.6, "DD-r²SCAN": 0.79, "HISS": 1.13, "r²SCAN": -0.03}, {"member": "Zn_La in hexagonal La₂O₃", "note": "Its own record has further notes. It's outside the gap in r²SCAN. The search for starts, in HSE06 or r²SCAN, met a state well under its own lowest Zn_La(+2), at this charge or another, in which the host had rearranged further or another defect had formed. That state wasn't taken as a start. The search for starts, in HSE06 or r²SCAN, met a state well under its own lowest Zn_La(+1), at this charge or another, in which the host had rearranged further or another defect had formed. That state wasn't taken as a start.", "HSE06": 0.53, "DD-r²SCAN": 1.06, "HISS": 1.08}, {"member": "Zn_Zr in monoclinic ZrO₂", "note": "+1 is never the stable charge. Its own record has further notes. The search for starts, in HSE06 or r²SCAN, met a state well under its own lowest Zn_Zr(+2), at this charge or another, in which the host had rearranged further or another defect had formed. That state wasn't taken as a start. The search for starts, in HSE06 or r²SCAN, met a state well under its own lowest Zn_Zr(+1), at this charge or another, in which the host had rearranged further or another defect had formed. That state wasn't taken as a start.", "HSE06": 0.66, "DD-r²SCAN": 1.1, "HISS": 1.2, "r²SCAN": 0.03}, {"member": "Zn_Al in rhombohedral LaAlO₃", "note": "Its own record has further notes.", "HSE06": 0.22, "DD-r²SCAN": 0.62, "HISS": 0.55}, {"member": "Zn_Hf in hafnon, HfSiO₄", "note": "Its own record has further notes. The search for starts, in HSE06 or r²SCAN, met a state well under its own lowest Zn_Hf(+2), at this charge or another, in which the host had rearranged further or another defect had formed. That state wasn't taken as a start. The search for starts, in HSE06 or r²SCAN, met a state well under its own lowest Zn_Hf(+1), at this charge or another, in which the host had rearranged further or another defect had formed. That state wasn't taken as a start.", "HSE06": 0.08, "DD-r²SCAN": 0.82, "HISS": 0.62}, {"member": "Zn_Si in α-quartz SiO₂", "note": "Its own record has further notes. In Zn_Si(+2), Zn has left its site. In Zn_Si(+1), Zn has left its site. It's outside the gap in r²SCAN. The search for starts, in HSE06 or r²SCAN, met a state well under its own lowest Zn_Si(+2), at this charge or another, in which the host had rearranged further or another defect had formed. That state wasn't taken as a start. The search for starts, in HSE06 or r²SCAN, met a state well under its own lowest Zn_Si(+1), at this charge or another, in which the host had rearranged further or another defect had formed. That state wasn't taken as a start.", "HSE06": 0.16, "DD-r²SCAN": 1.94, "HISS": 0.77, "r²SCAN": -0.72}], "agreement": {"margin": 0.03, "all methods": {"on_each_member's_sign": {"agree": 3, "disagree": 1, "too_close_to_tell": 2}, "on_each_pair's_order": {"agree": 8, "disagree": 6, "too_close_to_tell": 1}}, "DD-r²SCAN against HSE06": {"on_each_member's_sign": {"agree": 6, "disagree": 0}, "on_each_pair's_order": {"agree": 8, "disagree": 6, "too_close_to_tell": 1}, "mean_difference": 0.68, "mean_absolute_difference_as_percent_of_the_mean_size": 181.3, "mean_absolute_difference_in_changes_between_members_as_percent_of_their_mean_size": 200.0}, "HISS against HSE06": {"on_each_member's_sign": {"agree": 6, "disagree": 0}, "on_each_pair's_order": {"agree": 13, "disagree": 2}, "mean_difference": 0.517, "mean_absolute_difference_as_percent_of_the_mean_size": 137.8, "mean_absolute_difference_in_changes_between_members_as_percent_of_their_mean_size": 32.2}, "r²SCAN against HSE06": {"on_each_member's_sign": {"agree": 0, "disagree": 1, "too_close_to_tell": 2}, "on_each_pair's_order": {"agree": 3, "disagree": 0}, "mean_difference": -0.713, "mean_absolute_difference_as_percent_of_the_mean_size": 150.7, "mean_absolute_difference_in_changes_between_members_as_percent_of_their_mean_size": 50.0}}}, {"quantity": "the mean of the two charges' relaxation energies, in eV", "methods_and_checks": ["DFT, in supercells of 120 to 224 sites, with the screened hybrid HSE06, r²SCAN with 1/ε∞ of exact exchange (DD-r²SCAN), the middle-range hybrid HISS and plain r²SCAN. Each has its own band edges and its own curves, along the line between the two charges' minima. A small v is a vacancy. These missed their lab check: 20 in HSE06, mostly in GaN, were too large by 0.17 eV on average (53% of their mean), as an offset and not a factor, though changes within a host were good to 28%."], "members": [{"member": "Zn_Ti in anatase TiO₂", "note": "Its own record has further notes. DD-r²SCAN's, HISS's and r²SCAN's rest on an extended curve.", "HSE06": 1.12, "DD-r²SCAN": 1.35, "HISS": 1.57}, {"member": "Zn_La in hexagonal La₂O₃", "note": "Its own record has further notes. HSE06's and DD-r²SCAN's rest on an extended curve.", "HSE06": 1.03, "DD-r²SCAN": 1.1, "HISS": 1.16}, {"member": "Zn_Zr in monoclinic ZrO₂", "note": "+1 is never the stable charge. Its own record has further notes. HSE06's, DD-r²SCAN's and r²SCAN's rest on an extended curve.", "HSE06": 1.27, "DD-r²SCAN": 1.39, "HISS": 1.55, "r²SCAN": 0.85}, {"member": "Zn_Al in rhombohedral LaAlO₃", "note": "Its own record has further notes. HISS's rests on an extended curve.", "HISS": 0.95}, {"member": "Zn_Hf in hafnon, HfSiO₄", "note": "Its own record has further notes. HSE06's, DD-r²SCAN's and HISS's rest on an extended curve.", "HSE06": 1.09, "DD-r²SCAN": 1.4, "HISS": 1.49}, {"member": "Zn_Si in α-quartz SiO₂", "note": "Its own record has further notes. In Zn_Si(+2), Zn has left its site. In Zn_Si(+1), Zn has left its site. HSE06's and r²SCAN's rest on an extended curve.", "HSE06": 1.41, "DD-r²SCAN": 1.67, "HISS": 1.6}]}, {"quantity": "the classical barrier to capturing a hole, in eV, where the level is in the gap and the curves give one under 2.5", "methods_and_checks": ["DFT, in supercells of 120 to 224 sites, with the screened hybrid HSE06, r²SCAN with 1/ε∞ of exact exchange (DD-r²SCAN), the middle-range hybrid HISS and plain r²SCAN. Each has its own band edges and its own curves, along the line between the two charges' minima. A small v is a vacancy. These missed their lab check: half of 16 in HSE06 were 0.12 to 2.3 eV where the measured activation energy is under 0.09, so a high one doesn't show that the real capture is slow."], "members": [{"member": "Zn_Ti in anatase TiO₂", "note": "Its own record has further notes. HSE06's, DD-r²SCAN's and HISS's rest on an extended curve.", "HSE06": 0.08, "DD-r²SCAN": 0.05, "HISS": 0.03}, {"member": "Zn_La in hexagonal La₂O₃", "note": "Its own record has further notes. HSE06's and DD-r²SCAN's rest on an extended curve.", "HSE06": 0.05, "DD-r²SCAN": 0.0, "HISS": 0.0}, {"member": "Zn_Zr in monoclinic ZrO₂", "note": "+1 is never the stable charge. Its own record has further notes. HSE06's, DD-r²SCAN's and r²SCAN's rest on an extended curve.", "HSE06": 0.07, "DD-r²SCAN": 0.01, "HISS": 0.02}, {"member": "Zn_Al in rhombohedral LaAlO₃", "note": "Its own record has further notes. HISS's rests on an extended curve.", "HISS": 0.08}, {"member": "Zn_Hf in hafnon, HfSiO₄", "note": "Its own record has further notes. DD-r²SCAN's rests on an extended curve.", "DD-r²SCAN": 0.04}, {"member": "Zn_Si in α-quartz SiO₂", "note": "Its own record has further notes. In Zn_Si(+2), Zn has left its site. In Zn_Si(+1), Zn has left its site. HSE06's and HISS's rest on an extended curve.", "DD-r²SCAN": 0.04}]}]}